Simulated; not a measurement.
{"formula": "C15H17N3O3", "space_group": "P-1", "property": "refractive index and optical absorption", "method": {"name": "r²SCAN+rVV10 by independent particles, moved to HSE06's gap, without excitons, local fields, phonons or spin–orbit coupling", "program": "dft", "known_error": "In our tests on three crystals of molecules or rare-gas atoms the refractive index was 6 to 9% too high, partly because their relaxed cells are denser than the measured ones."}, "notes": ["Local fields, which are strong in a molecule or a molecular ion, would lower the index most along its bonds, and can halve the birefringence, though they hardly changed a carbonate's.", "The onsets rest on HSE06's gap, which is too narrow in such crystals, and leave out excitons, which lower a real edge and so take back much of that error, or reverse it. In our two tests, that gap lay 0.3 and 0.4 eV above the measured edge of absorption.", "Coordinates of k are in the reciprocal axes of the conventional cell.", "The remaining notes are on the crystal's structure and ground state.", "In a crystal of molecules, the gap in r²SCAN+rVV10 was typically 35 to 45% narrower than by G₀W₀ in our tests."], "structure": {"cell": {"a": 7.012, "b": 8.226, "c": 13.179, "alpha": 75.44, "beta": 83.93, "gamma": 67.67}, "sites": [["C", "2i", 0.0037, 0.3985, 0.372], ["C", "2i", 0.0067, 0.3374, 0.2725], ["C", "2i", 0.0462, 0.568, 0.1147], ["C", "2i", 0.0325, 0.2824, 0.9681], ["C", "2i", 0.0822, 0.5036, 0.8169], ["C", "2i", 0.1089, 0.7915, 0.9585], ["C", "2i", 0.1976, 0.7952, 0.2893], ["C", "2i", 0.2013, 0.0931, 0.4838], ["C", "2i", 0.2455, 0.205, 0.9815], ["C", "2i", 0.2947, 0.4237, 0.8313], ["C", "2i", 0.3045, 0.8187, 0.4481], ["C", "2i", 0.3756, 0.2756, 0.9137], ["C", "2i", 0.3807, 0.8532, 0.608], ["C", "2i", 0.3992, 0.7356, 0.5449], ["C", "2i", 0.4343, 0.9095, 0.7679], ["H", "2i", 0.036, 0.8658, 0.8829], ["H", "2i", 0.0341, 0.8571, 0.307], ["H", "2i", 0.0794, 0.7528, 0.7121], ["H", "2i", 0.0984, 0.3376, 0.5208], ["H", "2i", 0.1648, 0.2544, 0.2563], ["H", "2i", 0.1504, 0.8851, 0.9895], ["H", "2i", 0.2124, 0.5038, 0.1248], ["H", "2i", 0.2515, 0.6834, 0.9447], ["H", "2i", 0.2222, 0.6852, 0.2518], ["H", "2i", 0.2536, 0.8958, 0.2392], ["H", "2i", 0.2712, 0.9833, 0.7802], ["H", "2i", 0.3096, 0.0907, 0.0467], ["H", "2i", 0.3954, 0.4797, 0.7784], ["H", "2i", 0.4792, 0.5912, 0.5692], ["H", "2i", 0.5062, 1.0064, 0.7308], ["H", "2i", 0.4593, 0.7839, 0.074], ["H", "2i", 0.4927, 0.1726, 0.1579], ["O", "2i", 0.084, 0.4419, 0.6251], ["O", "2i", 0.3131, 0.7125, 0.3845], ["O", "2i", 0.4633, 0.7831, 0.7042], ["N", "2i", 0.1012, 0.2784, 0.4599], ["N", "2i", 0.2048, 0.9966, 0.416], ["N", "2i", 0.284, 0.0305, 0.5792]], "relaxed_in": "r²SCAN+rVV10", "starting_structure": "a measured one from the Crystallography Open Database"}, "values": {"refractive_index_at_long_wavelengths": 1.73, "electronic_permittivity": 2.98, "refractive_index_at_589_nm": 1.76, "refractive_index_at_589_nm_by_polarisation": {"at 22° from a": 1.66, "at 34° from c": 1.72, "at 56° from b": 1.9}, "birefringence_at_long_wavelengths": 0.217, "birefringence_at_589_nm": 0.244, "abbe_number": 26, "onset_of_direct_absorption_at_1_per_μm_eV": 4.7, "onset_above_band_gap_eV": 0.02, "onset_of_direct_absorption_at_10_per_μm_eV": 4.78, "direct_absorption_at_589_nm_per_μm": 0, "efficiency_of_an_ideal_solar_cell_0.5_μm_thick_by_direct_absorption_percent": 0.0}, "ground_state": {"method": "r²SCAN+rVV10", "program": "dft", "energy_above_hull_meV_per_atom": 186, "magnetic_order": "none"}, "notes_on_the_results": {"notes": ["Every transition is moved up by 0.85 eV, which makes the least direct gap 4.69 eV, as in HSE06. That is also its band gap, to within 0.02 eV.", "The transition across r²SCAN+rVV10's least direct gap, at the zone-boundary point k = (0, 0.5, 0.5), is forbidden or nearly so: its Kane energy 2|p|²/m is under 0.01 eV. The first transition at that point whose mean Kane energy is 1 eV or more lies 0.10 eV higher. But absorption is strong just above that gap, so the transition across the least direct gap doesn't describe the edge.", "Some polarisation reaches 1 per μm at 4.69 eV, and at 5.18 eV all of them do, a spread of 0.49 eV. The first polarisation lies at 49° from b and the last at 21° from a, 88° apart. In between, the strongest absorption falls back to 1.2 per μm, at 5.00 eV.", "Up to 12 eV, the mean ε₂, smoothed by 0.1 eV, has peaks of 1.8 at 4.9 eV, 5.6 at 5.8 eV and 0.83 at 8.5 eV.", "The remaining notes are on the crystal's structure and ground state.", "Its volume ends 7% smaller than in the measured structure from which it began. The calculation leaves out thermal and zero-point expansion."]}, "run_times": {"this_property": ["HSE06 single point with band energies (76 atoms, 12 k-points, bands at 6 k-points): 46 s on 32 vCPUs (Intel Xeon).", "r²SCAN+rVV10 single point with independent-particle optics (76 atoms, 30 k-points, 283 bands, k·p interpolation between the k-points): 2.7 min on 16 vCPUs (Intel Xeon).", "r²SCAN+rVV10 single point with independent-particle optics (76 atoms, 30 k-points, 1 k-point for the optics, 111 empty bands): 47 s on 16 vCPUs (Intel Xeon).", "Together these used 80 vCPU-minutes."]}}